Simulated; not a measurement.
{"formula": "ScHf2NbN4", "space_group": "P2/m", "property": "Bader charges", "method": {"name": "r²SCAN, with Bader's analysis of the density", "program": "our DFT code", "known_error": "In our tests on over 100 crystals, our DFT code's and VASP's mean charges of an element differed by 0.01 e in the median, and by about 0.3 e at most, in perchlorates, where our DFT code's match a calculation with all the electrons."}, "notes": ["Sites are numbered by element in the order of the structure's list, and are given only where an element's atoms differ by 0.05 e or more.", "A Bader charge is not an oxidation state: in a salt it's usually smaller, and in an alloy it also counts how the atoms share the space.", "Our own script averages the atoms' charges, and gives any maximum of the density on a bond between two like atoms of a non-metal or metalloid to those atoms.", "Electrons between the atoms, as in an electride, count as an atom's unless the density has a maximum there.", "The values leave out spin–orbit coupling."], "structure": {"cell": {"a": 5.47, "b": 3.173, "c": 5.522, "beta": 109.45}, "sites": [["Sc", "1a", 0, 0, 0], ["Hf", "1e", 0.5, 0.5, 0], ["Hf", "1g", 0.5, 0, 0.5], ["Nb", "1f", 0, 0.5, 0.5], ["N", "2m", 0.2557, 0, 0.7558], ["N", "2n", 0.2551, 0.5, 0.2482]], "relaxed_in": "r²SCAN", "starting_structure": "a calculated one from the Alexandria database"}, "values": {"mean_charges_e": {"Sc": 1.76, "Hf": 2.15, "Nb": 1.67, "N": -1.94}, "charges_of_unlike_sites_e": {"Hf1": 2.19, "Hf2": 2.11}, "mean_basin_volumes_Å3": {"Sc": 8.7, "Hf": 10.6, "Nb": 12.3, "N": 12.1}}, "ground_state": {"method": "r²SCAN", "program": "our DFT code", "energy_above_hull_meV_per_atom": 74, "magnetic_order": "none"}, "run_times": {"this_property": ["Our DFT code, r²SCAN single point with Bader charges (8 atoms, 960 k-points): 13 s on 16 vCPUs (AMD EPYC)."]}}